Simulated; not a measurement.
{"formula": "Sr2Pd6Sb", "space_group": "C2/m", "property": "orbital make-up of the electronic states", "method": {"name": "r²SCAN, with Löwdin's projections of the states", "program": "our DFT code", "known_error": "In our tests on 61 crystals, our DFT code and VASP agreed within 0.05 eV on a centre and 1 point on a share nine times in ten, but another choice of orbitals often changes a share by 10 to 60% of itself, and typically moves a centre by 0.1 eV, or by 0.3 for an early metal's d and 0.7 for a metal's p."}, "notes": ["Our DFT code projects the states on free atoms' orbitals, made orthogonal by Löwdin's method, and our own script averages over energy, so counts and shares are approximate.", "A shell's centre is the mean energy of the middle 80% of its filled states, over all its element's atoms, and its marks are the means around their 10% and 90% points. Its count includes its share of the bonds, so a formally empty shell has one too.", "Energies are from the Fermi level, and states are counted down to −12 eV, or −17 for Sb 5s and Sb 5p. A shell may have gaps between its marks, so its centre is a mean and needn't be a level. Weight in a distant band can pull a mark far out, and the centre too.", "Densities of states are of both spins, and are converged to about 5%, except beside narrow peaks and in dips. Those at the Fermi level are averaged over about 0.1 eV, so beside a steep edge they take in its tail.", "The rest of the states lies in shells that aren't named, such as most elements' outer s, or in no orbital, as between the atoms. Most metals' empty p shells aren't projected on, so their neighbours' counts and shares take in part of that weight.", "The empty d shell of Sr is projected on for the shares, and not for the counts.", "The d shell of Sr is wide enough to take in part of the neighbours' states, so its weight at the Fermi level can be too high.", "These states are calculated without spin–orbit coupling, which would split Sb 5p."], "structure": {"cell": {"a": 10.213, "b": 5.831, "c": 6.301, "beta": 104.89}, "sites": [["Sr", "4i", 0.3621, 0, 0.1729], ["Pd", "4i", 0.1183, 0, 0.6771], ["Pd", "8j", 0.1425, 0.2613, 0.3198], ["Sb", "2a", 0, 0, 0]], "relaxed_in": "r²SCAN", "starting_structure": "a calculated one from the Alexandria database"}, "values": {"filled_shells": {"Pd 4d": {"electrons_per_atom": 9.5, "centre_eV": -2.71, "lower_mark_eV": -4.2, "upper_mark_eV": -1.3}, "Sb 5s": {"electrons_per_atom": 1.6, "centre_eV": -10.31, "lower_mark_eV": -10.8, "upper_mark_eV": -4.2}, "Sb 5p": {"electrons_per_atom": 3.5, "centre_eV": -4.07, "lower_mark_eV": -5.6, "upper_mark_eV": -0.8}}, "states_at_the_fermi_level_per_eV_per_atom": 0.51, "mean_states_per_eV_per_atom_in_ranges_from_the_fermi_level": {"−1.5 to 0 eV": 0.76, "−0.3 to 0 eV": 0.39, "0 to 0.3 eV": 0.59, "0 to 1.5 eV": 0.36}, "shares_at_the_fermi_level_percent": {"Pd 4d": 47, "Sb 5p": 18, "Sr 4d": 12, "Sb 5s": 2, "the rest": 21}, "states_at_the_fermi_level_per_eV_per_atom_of_its_element": {"Sr 4d": 0.28, "Pd 4d": 0.35, "Sb 5s": 0.081, "Sb 5p": 0.83}}, "ground_state": {"method": "r²SCAN", "program": "our DFT code", "energy_above_hull_meV_per_atom": 32, "magnetic_order": "none"}, "notes_on_the_results": {"notes": ["Within 1.5 eV of the Fermi level the density of states, per eV and atom and averaged over about 0.1 eV, is highest (1.55) at the lower end of that range. Within 1.5 eV of the Fermi level it is lowest (0.11) at +0.75 eV."]}, "run_times": {"this_property": ["Our DFT code, r²SCAN single point with density of states, 2 runs (9 atoms, 294 k-points, 1,859-point k-mesh for the density of states): 36 to 42 s each on 16 vCPUs (AMD EPYC).", "Of these, the runs added for the analysis of the shells (methods run: r²SCAN) used 9.6 vCPU-minutes.", "Of these, the runs added for the analysis of the Fermi level (methods run: r²SCAN) used 11 vCPU-minutes.", "A calculation may also rest on runs that weren't added for it."]}}